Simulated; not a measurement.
{"formula": "Zn3As2", "space_group": "P4_2/nmc", "property": "an insulator's quasiparticle gap, as photoemission measures it", "method": {"name": "G₀W₀, starting from the crystal as relaxed in r²SCAN", "program": "dft", "settings": {"start": "PBE"}, "in_general": "One step of many-body perturbation theory corrects a starting functional's band edges for screened exchange and correlation. Excitons, phonons and spin–orbit coupling, which usually lower absorption edges, are left out. Started from r²SCAN it averaged 0.1 eV above 24 simple solids' measured gaps, and started from HSE06 0.3, scattering by 0.2. From r²SCAN, shallow filled d levels left gaps too narrow, by 1.4 eV in CuCl and 0.5 in ZnO, probably partly because our basis is incomplete. The DFT code calculates the quasiparticle levels. Our own scripts extrapolate them in plane waves and k-points, interpolate the corrections onto the crystal's denser bands, and for heavy atoms may estimate spin–orbit coupling from its effect in r²SCAN."}, "values": {"band_gap_by_G₀W₀_from_PBE_in_eV": null, "least_direct_gap_by_G₀W₀_from_PBE_in_eV": null, "excess_of_the_least_direct_gap_over_the_band_gap_by_G₀W₀_from_PBE_in_eV": null}, "structure": {"origin_choice": 2, "cell": {"a": 8.316, "c": 11.736}, "sites": [["Zn", "8g", 0.25, 0.0302, 0.136], ["Zn", "8g", 0.25, 0.5029, 0.3951], ["Zn", "8g", 0.25, 0.5285, 0.8607], ["As", "4c", 0.75, 0.25, 0.0022], ["As", "4d", 0.25, 0.25, 0.4962], ["As", "8f", 0.002, 0.998, 0.25]], "relaxed_in": "r²SCAN", "starting_structure": "a calculated one from the Materials Project"}, "notes_on_the_results": {"notes": ["G₀W₀ from PBE: no result, since PBE leaves this crystal with no gap, or one under 0.1 eV, and so would screen it as a metal."]}, "run_times": {"this_calculation": ["PBE ground state for G₀W₀, with its SCF unconverged (40 atoms, 4 k-points): 29 s on 16 vCPUs (AMD EPYC).", "PBE ground state for G₀W₀, unfinished (40 atoms, 4 k-points): 2.2 min on 16 vCPUs (AMD EPYC).", "Together these used 43 vCPU-minutes."]}}